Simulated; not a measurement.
{"formula": "Tl4H4Te2O10·10H2O", "space_group": "P-1", "property": "electric field gradients and quadrupole couplings", "method": {"name": "r²SCAN+rVV10", "program": "dft", "known_error": "In our tests on 74 crystals, 83 quadrupole couplings of various elements lay typically 10% from the measured ones, and within 25% four times in five, though small ones can be far off."}, "notes": ["The gradients are for atoms at rest. Vzz is the tensor's principal value of largest size. A coupling is the size of eQVzz/h, for the isotope's tabulated quadrupole moment Q (Stone, IAEA, INDC(NDS)-0833, 2021). A site's number counts its element's sites in the structure's order.", "Spin–orbit coupling is left out, which can move the gradients at and beside Tl and Te. In our tests it moved some heavy elements' by next to nothing, and Bi's in Bi₂Se₃ by over half.", "We haven't compared a gradient at Tl1 and Tl2 with measurement, so the known error doesn't cover it.", "Our tests had no ²H. Where water or a CH₃, NH₃ or NH₄ group turns, a measured coupling is an average, and can be far smaller.", "The remaining notes are on the crystal's structure and ground state.", "The gap in r²SCAN+rVV10 is typically 20 to 30% too narrow, by our tests."], "caution": "Some of these results are doubtful; see the notes after them.", "values": {"sites": {"Tl1": {"Vzz_1e21_V_per_m2": 6.3, "asymmetry": 0.49}, "Tl2": {"Vzz_1e21_V_per_m2": 7.57, "asymmetry": 0.9}, "H1": {"Vzz_1e21_V_per_m2": 2.78, "asymmetry": 0.16, "isotope": "2H", "quadrupole_coupling_size_MHz": 0.192, "highest_NQR_line_MHz": 0.151}, "H2": {"Vzz_1e21_V_per_m2": 3.46, "asymmetry": 0.12, "isotope": "2H", "quadrupole_coupling_size_MHz": 0.239, "highest_NQR_line_MHz": 0.186}, "H3": {"Vzz_1e21_V_per_m2": 3.11, "asymmetry": 0.12, "isotope": "2H", "quadrupole_coupling_size_MHz": 0.215, "highest_NQR_line_MHz": 0.168}, "H4": {"Vzz_1e21_V_per_m2": 3.25, "asymmetry": 0.14, "isotope": "2H", "quadrupole_coupling_size_MHz": 0.225, "highest_NQR_line_MHz": 0.176}, "H5": {"Vzz_1e21_V_per_m2": 3.16, "asymmetry": 0.13, "isotope": "2H", "quadrupole_coupling_size_MHz": 0.219, "highest_NQR_line_MHz": 0.171}, "H6": {"Vzz_1e21_V_per_m2": 3.64, "asymmetry": 0.11, "isotope": "2H", "quadrupole_coupling_size_MHz": 0.251, "highest_NQR_line_MHz": 0.196}, "H7": {"Vzz_1e21_V_per_m2": 3.37, "asymmetry": 0.11, "isotope": "2H", "quadrupole_coupling_size_MHz": 0.233, "highest_NQR_line_MHz": 0.181}, "H8": {"Vzz_1e21_V_per_m2": 3.13, "asymmetry": 0.11, "isotope": "2H", "quadrupole_coupling_size_MHz": 0.216, "highest_NQR_line_MHz": 0.168}, "H9": {"Vzz_1e21_V_per_m2": 3.13, "asymmetry": 0.12, "isotope": "2H", "quadrupole_coupling_size_MHz": 0.217, "highest_NQR_line_MHz": 0.169}, "H10": {"Vzz_1e21_V_per_m2": 3.13, "asymmetry": 0.12, "isotope": "2H", "quadrupole_coupling_size_MHz": 0.216, "highest_NQR_line_MHz": 0.168}, "H11": {"Vzz_1e21_V_per_m2": 2.91, "asymmetry": 0.11, "isotope": "2H", "quadrupole_coupling_size_MHz": 0.201, "highest_NQR_line_MHz": 0.156}, "H12": {"Vzz_1e21_V_per_m2": 3.43, "asymmetry": 0.11, "isotope": "2H", "quadrupole_coupling_size_MHz": 0.237, "highest_NQR_line_MHz": 0.184}, "Te": {"Vzz_1e21_V_per_m2": 11.6, "asymmetry": 0.67}, "O1": {"Vzz_1e21_V_per_m2": -12.2, "asymmetry": 0.77, "Vzz_axis": "at 89° to the line to its nearest atom, an H", "isotope": "17O", "quadrupole_coupling_size_MHz": 7.54, "highest_NQR_line_MHz": 2.07}, "O2": {"Vzz_1e21_V_per_m2": -10.9, "asymmetry": 0.8, "Vzz_axis": "at 89° to its shortest bond (to Te)", "isotope": "17O", "quadrupole_coupling_size_MHz": 6.76, "highest_NQR_line_MHz": 1.85}, "O3": {"Vzz_1e21_V_per_m2": 13.3, "asymmetry": 0.05, "Vzz_axis": "along c", "isotope": "17O", "quadrupole_coupling_size_MHz": 8.2, "highest_NQR_line_MHz": 2.46}, "O4": {"Vzz_1e21_V_per_m2": -11.3, "asymmetry": 0.89, "Vzz_axis": "at 88° to the line to its nearest atom, an H", "isotope": "17O", "quadrupole_coupling_size_MHz": 7.0, "highest_NQR_line_MHz": 1.89}, "O5": {"Vzz_1e21_V_per_m2": -11.3, "asymmetry": 0.85, "Vzz_axis": "at 89° to the line to its nearest atom, an H", "isotope": "17O", "quadrupole_coupling_size_MHz": 7.0, "highest_NQR_line_MHz": 1.9}, "O6": {"Vzz_1e21_V_per_m2": -11.5, "asymmetry": 0.91, "Vzz_axis": "at 89° to the line to its nearest atom, an H", "isotope": "17O", "quadrupole_coupling_size_MHz": 7.09, "highest_NQR_line_MHz": 1.9}, "O7": {"Vzz_1e21_V_per_m2": -12.4, "asymmetry": 0.79, "Vzz_axis": "at 89° to the line to its nearest atom, an H", "isotope": "17O", "quadrupole_coupling_size_MHz": 7.65, "highest_NQR_line_MHz": 2.09}, "O8": {"Vzz_1e21_V_per_m2": -12.7, "asymmetry": 0.82, "Vzz_axis": "at 90° to the line to its nearest atom, an H", "isotope": "17O", "quadrupole_coupling_size_MHz": 7.84, "highest_NQR_line_MHz": 2.14}, "O9": {"Vzz_1e21_V_per_m2": 13.3, "asymmetry": 0.02, "Vzz_axis": "towards a neighbouring Te", "isotope": "17O", "quadrupole_coupling_size_MHz": 8.24, "highest_NQR_line_MHz": 2.47}, "O10": {"Vzz_1e21_V_per_m2": -12.1, "asymmetry": 0.85, "Vzz_axis": "at 88° to the line to its nearest atom, an H", "isotope": "17O", "quadrupole_coupling_size_MHz": 7.48, "highest_NQR_line_MHz": 2.03}}}, "structure": {"cell": {"a": 7.095, "b": 8.145, "c": 9.138, "alpha": 101.91, "beta": 98.32, "gamma": 94.17}, "sites": [["Tl", "2i", 0.0715, 0.3713, 0.2892], ["Tl", "2i", 0.4156, 0.9466, 0.7974], ["H", "2i", 0.0806, 0.1053, 0.9256], ["H", "2i", 0.1332, 0.2681, 0.5939], ["H", "2i", 0.1801, 0.0585, 0.0756], ["H", "2i", 0.186, 0.3634, 0.8307], ["H", "2i", 0.2426, 0.7971, 0.0634], ["H", "2i", 0.2931, 0.3304, 0.9797], ["H", "2i", 0.3076, 0.6299, 0.9717], ["H", "2i", 0.2934, 0.6599, 0.5205], ["H", "2i", 0.4092, 0.6419, 0.3134], ["H", "2i", 0.3666, 0.529, 0.6171], ["H", "2i", 0.4168, 0.1472, 0.4982], ["H", "2i", 0.4823, 0.4439, 0.8145], ["Te", "2i", 0.1374, 0.9285, 0.3898], ["O", "2i", 0.0356, 0.2852, 0.66], ["O", "2i", 0.0903, 0.9445, 0.604], ["O", "2i", 0.1297, 0.9238, 0.1856], ["O", "2i", 0.205, 0.1186, -0.0042], ["O", "2i", 0.2804, 0.154, 0.4568], ["O", "2i", 0.2506, 0.5655, 0.5645], ["O", "2i", 0.3184, 0.7529, 0.9844], ["O", "2i", 0.289, 0.4131, 0.9161], ["O", "2i", 0.3519, 0.8173, 0.4287], ["O", "2i", 0.4478, 0.5322, 0.2651]], "relaxed_in": "r²SCAN+rVV10", "starting_structure": "a guess, made by putting other elements into another crystal's structure, and relaxing or resizing it with learned potentials"}, "ground_state": {"method": "r²SCAN+rVV10", "program": "dft", "energy_above_hull_meV_per_atom": 5, "magnetic_order": "none"}, "notes_on_the_results": {"notes": ["By Löwdin's projections, O3's p orbital along the axis of Vzz holds 1.45 electrons, and the two across it 1.81 each on average; O8's p orbital along the axis of Vzz holds 1.91 electrons, and the two across it 1.57 each on average; O9's p orbital along the axis of Vzz holds 1.45 electrons, and the two across it 1.81 each on average. These counts move charge from anions to cations, so they compare only between sites with like neighbours, and to about 0.03 electron. In our tests such counts followed large changes of a gradient, but not always those of about 10%.", "Where the asymmetry is near 1, Vzz's sign and axis say little."]}, "run_times": {"this_property": ["r²SCAN+rVV10 single point with electric field gradients (50 atoms, 84 k-points): 31 s on 16 vCPUs (Intel Xeon).", "r²SCAN+rVV10 single point (50 atoms, 84 k-points): 63 s on 16 vCPUs (Intel Xeon).", "Together these used 25 vCPU-minutes."]}}